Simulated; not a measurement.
{"series": "CC(O)CHCO* → CHC(C)O* + CO*, on the clean faces of conductors", "what_changes": "the face", "about": "These values are gathered from the members' own records, and the series may have further members that aren't given here. A pair of members is compared in the methods that have both. The methods disagree on it if two put it in opposite orders, each by more than any stated margin, and it's otherwise too close to tell if one is within that margin. Signs are counted likewise. A percentage is null where the mean size is within the margin. Agreement between methods doesn't show that they're right.", "quantities": [{"quantity": "the reaction's energy, in eV", "methods_and_checks": ["Plane-wave PAW DFT. rev-vdW-DF2 made the structures and vibrations, from starts that learned potentials proposed, and r²SCAN+rVV10, optB88-vdW and RPBE are single points on those structures. optB88-vdW is close kin to rev-vdW-DF2, so their agreement shows little, and RPBE has no dispersion, so it binds large fragments too weakly. A star marks what is adsorbed. Each fragment is alone in its cell on a clean face, where a film that grows is crowded and rough. Energies are electronic, with no zero-point energy unless they say so. Against 9 binding energies of H, O and small molecules on Ru, Rh and Ir, derived from measurements, the mean absolute error was 0.33 eV (29% of the mean size) in rev-vdW-DF2, 0.49 (43%) in r²SCAN+rVV10, 0.33 (29%) in optB88-vdW and 0.29 (25%) in RPBE. In rev-vdW-DF2, all of them were too strong. RPBE's error is mostly that of NH₃ and two alkanes, which it binds too weakly or not at all. In rev-vdW-DF2, 7 differences between them of over 0.2 eV (0.61 on average) were 25% off, and 100% had the right sign. So rev-vdW-DF2 missed our pass mark (0.2 eV and 25%, with differences under 50% off and 85% right in sign). Trends between faces are barely tested. No measured case had a halogen, a precursor or a large ligand, or was on Mo or a compound."], "members": [{"member": "Mo(111)", "rev-vdW-DF2": -0.12, "r²SCAN+rVV10": -0.16, "optB88-vdW": -0.04, "RPBE": -0.1}, {"member": "Rh(211)", "rev-vdW-DF2": -0.79, "r²SCAN+rVV10": -0.77, "optB88-vdW": -0.77, "RPBE": -1.14}], "agreement": {"margin": 0.05, "all methods but RPBE": {"on_each_member's_sign": {"agree": 1, "disagree": 0, "too_close_to_tell": 1}, "on_each_pair's_order": {"agree": 1, "disagree": 0}}, "all methods": {"on_each_member's_sign": {"agree": 1, "disagree": 0, "too_close_to_tell": 1}, "on_each_pair's_order": {"agree": 1, "disagree": 0}}, "r²SCAN+rVV10 against rev-vdW-DF2": {"on_each_member's_sign": {"agree": 2, "disagree": 0}, "on_each_pair's_order": {"agree": 1, "disagree": 0}, "mean_difference": -0.01, "mean_absolute_difference_as_percent_of_the_mean_size": 6.6, "mean_absolute_difference_in_changes_between_members_as_percent_of_their_mean_size": 9.0}, "optB88-vdW against rev-vdW-DF2": {"on_each_member's_sign": {"agree": 1, "disagree": 0, "too_close_to_tell": 1}, "on_each_pair's_order": {"agree": 1, "disagree": 0}, "mean_difference": 0.05, "mean_absolute_difference_as_percent_of_the_mean_size": 11.0, "mean_absolute_difference_in_changes_between_members_as_percent_of_their_mean_size": 9.0}, "RPBE against rev-vdW-DF2": {"on_each_member's_sign": {"agree": 2, "disagree": 0}, "on_each_pair's_order": {"agree": 1, "disagree": 0}, "mean_difference": -0.165, "mean_absolute_difference_as_percent_of_the_mean_size": 40.7, "mean_absolute_difference_in_changes_between_members_as_percent_of_their_mean_size": 55.2}}}, {"quantity": "the barrier, as the rise from the reactants to the highest of them, the top and the products, in eV", "methods_and_checks": ["Plane-wave PAW DFT. rev-vdW-DF2 made the structures and vibrations, from starts that learned potentials proposed, and r²SCAN+rVV10, optB88-vdW and RPBE are single points on those structures. optB88-vdW is close kin to rev-vdW-DF2, so their agreement shows little, and RPBE has no dispersion, so it binds large fragments too weakly. A star marks what is adsorbed. Each fragment is alone in its cell on a clean face, where a film that grows is crowded and rough. Energies are electronic, with no zero-point energy unless they say so. Against 15 barriers of small molecules on Ru, Rh, Ir and NiAl, derived from measurements (three are those of functionals that match molecular beams, one of them RPBE), the mean absolute error was 0.41 eV (46% of the mean size) in rev-vdW-DF2, 0.50 (55%) in r²SCAN+rVV10, 0.35 (39%) in optB88-vdW and 0.16 (18%) in RPBE. On average rev-vdW-DF2 put the 7 from the gas 0.56 eV (77%) too low, the 5 splittings on the surface 0.29 eV (31%) too low and the 3 recombinations 0.28 eV (22%) too high. In rev-vdW-DF2, 29 differences between them of over 0.2 eV (0.87 on average) were 58% off, and 86% had the right sign. So rev-vdW-DF2 missed our pass mark (0.2 eV and 25%, with differences under 50% off and 85% right in sign). RPBE met it. Trends between faces are barely tested. No measured case had a halogen, a precursor or a large ligand, or was on Mo or a silicide."], "members": [{"member": "Mo(111)", "rev-vdW-DF2": 0.75, "r²SCAN+rVV10": 0.75, "optB88-vdW": 0.83, "RPBE": 0.8}, {"member": "Rh(211)", "rev-vdW-DF2": 0.51, "r²SCAN+rVV10": 0.61, "optB88-vdW": 0.55, "RPBE": 0.19}], "agreement": {"margin": 0.05, "all methods but RPBE": {"on_each_member's_sign": {"agree": 2, "disagree": 0}, "on_each_pair's_order": {"agree": 1, "disagree": 0}}, "all methods": {"on_each_member's_sign": {"agree": 2, "disagree": 0}, "on_each_pair's_order": {"agree": 1, "disagree": 0}}, "r²SCAN+rVV10 against rev-vdW-DF2": {"on_each_member's_sign": {"agree": 2, "disagree": 0}, "on_each_pair's_order": {"agree": 1, "disagree": 0}, "mean_difference": 0.05, "mean_absolute_difference_as_percent_of_the_mean_size": 7.9, "mean_absolute_difference_in_changes_between_members_as_percent_of_their_mean_size": 41.7}, "optB88-vdW against rev-vdW-DF2": {"on_each_member's_sign": {"agree": 2, "disagree": 0}, "on_each_pair's_order": {"agree": 1, "disagree": 0}, "mean_difference": 0.06, "mean_absolute_difference_as_percent_of_the_mean_size": 9.5, "mean_absolute_difference_in_changes_between_members_as_percent_of_their_mean_size": 16.7}, "RPBE against rev-vdW-DF2": {"on_each_member's_sign": {"agree": 2, "disagree": 0}, "on_each_pair's_order": {"agree": 1, "disagree": 0}, "mean_difference": -0.135, "mean_absolute_difference_as_percent_of_the_mean_size": 29.4, "mean_absolute_difference_in_changes_between_members_as_percent_of_their_mean_size": 154.2}}}]}